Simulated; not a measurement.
{"formula": "Ti0.938Ir0.062O2", "space_group": "Pbca", "property": "random alloy", "of": {"alloy": "Ti1-xIrxO2", "x": 0.062}, "method": {"name": "r²SCAN on a special quasirandom cell of 48 atoms, at 0 K and without the entropy of mixing; the gap is HSE06's without spin–orbit coupling, from that cell's highest filled level to its lowest empty one", "program": "The DFT code, and icet 4.0 for the arrangement", "known_error": "In our one test on a magnet of a 4d or 5d metal HSE06's gap was about 2 eV wider than the measured one, and in 44 magnetic insulators of 3d metals it missed by 0.7 eV on average."}, "notes": ["The gap is that of one small arrangement, whose outermost levels may lie on a few atoms, so it can differ in a larger cell.", "In our tests two codes' mixing energies differed by up to 1.3 meV per atom, which here would be 0.07 eV in the interaction parameter.", "Without a U, r²SCAN's gap in a compound with moments on an open d shell can be several times too narrow, or missing.", "HSE06 can hold up the moments of an open d shell, and open a false gap in a compound that is really a metal, or make a real gap far too wide.", "r²SCAN can choose the wrong magnetic order for an end member, or give one to a crystal that really has none.", "Spin–orbit coupling is left out, though it is strong on Ir, and can change or remove the moments, and with them the order and any gap.", "The cell holds a single Ir atom, so it shows an isolated impurity and no clusters.", "The distances are means over each shared site's 6 nearest atoms.", "The formation energy is relative to ω-Ti (lower in r²SCAN than its usual form), fcc Ir and O₂ molecules.", "The TiO₂ on the hull lies 14 meV per atom below its usual form, which is in space group P4_2/mnm (COD 9001681)."], "structure": {"cell": {"a": 5.154, "b": 9.19, "c": 5.458}, "sites": [[{"Ti": 0.938, "Ir": 0.062}, "8c", 0.1371, 0.129, 0.0969], ["O", "8c", 0.0358, 0.7308, 0.1101], ["O", "8c", 0.1843, 0.5104, 0.3518]], "relaxed_in": "r²SCAN", "starting_structure": "one between the relaxed TiO2 and IrO2, both begun in the structure of TiO2, which is a measured one from the Crystallography Open Database"}, "values": {"band_gap_eV": 1.74, "mixing_energy_meV_per_atom": 13.5, "interaction_parameter_eV_per_shared_site": 0.69, "formation_energy_eV_per_atom": -3.148, "net_spin_moment_μB_per_atom": null, "mean_sizes_of_spin_moments_in_atomic_spheres_μB": {"Ir": 0.44}, "density_g_per_cm3": 4.57, "volume_Å3_per_atom": 10.77, "volume_above_vegards_law_percent": 0.1, "mean_nearest_neighbour_distances_Å": {"Ti–O": 1.96, "Ir–O": 1.99}}, "ground_state": {"method": "r²SCAN", "program": "dft", "energy_above_hull_meV_per_atom": 30}, "notes_on_the_results": {"notes": ["Among measured and predicted phases the hull is of TiO2 (I4_1/amd) and IrO2 (P4_2/mnm), and lies 17 meV per atom below the end members in this structure, from which the mixing energy is taken.", "The cell's spins were started in the antiferromagnetic order that was found for IrO2. No other start was tried, so a lower state may exist, and a real alloy's spins may be disordered. The mixing energy is taken from each end member's own lowest state, which for TiO2 has no moments.", "The cell's net moment of 0.02 μB per atom doesn't count as a value, since it depends on how this one arrangement shares the atoms between the two directions of spin.", "The structure is the supercell's average, in TiO2's symmetry, and the atoms lie up to 0.09 Å from its sites. A learned potential took the relaxation's first steps, and DFT finished it."]}, "run_times": {"this_property": ["r²SCAN single point, 2 runs (24 atoms): 13 s (150 k-points) and 14 s (36 k-points, spin-polarised) on 4 vCPUs (AMD EPYC).", "r²SCAN relaxation (24 atoms, 36 k-points, 6 steps): 9 s on 16 vCPUs (AMD EPYC).", "r²SCAN single point with band energies (24 atoms, 36 k-points, bands at 70 k-points): 9 s on 16 vCPUs (AMD EPYC).", "r²SCAN single point with band energies (24 atoms, 36 k-points, bands at 4 k-points): 7 s on 4 vCPUs (AMD EPYC).", "The learned potential PET-MAD, first guess at the structure, which DFT may not use (24 atoms): 14 s on 4 vCPUs (AMD EPYC).", "r²SCAN single point, 8 runs (24 atoms): from 14 s (64 k-points, light settings) to 49 s (64 k-points, spin-polarised, light settings) on 4 vCPUs (AMD EPYC), summing to 4.5 min.", "r²SCAN single point, 30 runs: from 10 s (24 atoms, 64 k-points, spin-polarised, light settings) to 4.7 min (48 atoms, 225 k-points, spin-polarised) on 16 vCPUs (AMD EPYC), summing to 18 min.", "r²SCAN relaxation, 5 runs: from 7 s (24 atoms, 75 k-points, 2 steps) to 5.9 min (48 atoms, 100 k-points, spin-polarised, 6 steps) on 16 vCPUs (AMD EPYC), summing to 8.2 min.", "r²SCAN single point with band energies, 3 runs (spin-polarised): from 90 s (24 atoms, 336 k-points, bands at 167 k-points) to 7.7 min (48 atoms, 225 k-points, bands at 180 k-points) on 16 vCPUs (AMD EPYC), summing to 14 min.", "The learned potential PET-OMat, relaxations of the shaken end members, with the choice of their supercell (48 atoms): 35 s on 4 vCPUs (AMD EPYC).", "icet and the learned potential PET-OMat, search for a special quasirandom structure, and its relaxation to start DFT from (48 atoms): 38 s on 4 vCPUs (AMD EPYC).", "HSE06 single point with band energies (48 atoms, 18 k-points, bands at 3 k-points, spin-polarised): 3.1 min on 32 vCPUs (AMD EPYC).", "Together these used 13 vCPU-hours.", "Its runs, timed or not, include those on its pure end members."]}}